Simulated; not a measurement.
{"formula": "NaSnSbTe3", "space_group": "P3m1", "property": "refractive index and optical absorption", "method": {"name": "r²SCAN+rVV10 by independent particles, moved to HSE06's gap, without excitons, local fields, phonons or spin–orbit coupling", "program": "dft", "known_error": "In our tests on 54 crystals with direct gaps over 1.2 eV, it missed the refractive index measured below the gap by 3% on average, while Abbe numbers were about a quarter too high, and absorption near the edge was often only half the measured."}, "notes": ["If p, d or f levels of Sb and Te form a band edge, spin–orbit coupling mixes them, which can brighten a weak or forbidden transition, though not one that parity forbids, and can shrink the spread between polarisations.", "The remaining notes are on the crystal's structure and ground state.", "The ground state's two gaps alone don't show whether spin–orbit coupling has inverted the bands.", "Without spin–orbit coupling, a narrow gap in r²SCAN+rVV10 of a compound of Sb, Te, Hg or Tl can be too wide as well as too narrow.", "With spin–orbit coupling a gap in r²SCAN+rVV10 is usually too narrow, unless the bands are inverted, so it needn't be nearer the real one than the gap without."], "caution": "Some of these results are doubtful; see the notes after them.", "values": {"refractive_index_at_long_wavelengths": 4.64, "electronic_permittivity": 21.5, "refractive_index_at_589_nm": 5.73, "refractive_index_at_589_nm_by_polarisation": {"across c": 5.85, "along c": 5.7}, "birefringence_at_long_wavelengths": 0.576, "birefringence_at_589_nm": 0.146, "abbe_number": null, "onset_of_direct_absorption_at_1_per_μm_eV": 0.95, "onset_above_band_gap_eV": 0.2, "onset_of_direct_absorption_at_10_per_μm_eV": 1.24, "direct_absorption_at_589_nm_per_μm": 71, "efficiency_of_an_ideal_solar_cell_0.5_μm_thick_by_direct_absorption_percent": 22.2}, "structure": {"cell": {"a": 4.401, "c": 11.261}, "sites": [["Na", "1a", 0, 0, 0], ["Sn", "1b", "1/3", "2/3", 0.3245], ["Sb", "1c", "2/3", "1/3", 0.6669], ["Te", "1a", 0, 0, 0.5115], ["Te", "1b", "1/3", "2/3", 0.8232], ["Te", "1c", "2/3", "1/3", 0.1755]], "relaxed_in": "r²SCAN+rVV10", "starting_structure": "a calculated one, made by putting other elements into a structure from the Materials Project or the Crystallography Open Database and relaxing it with the learned potential PET-OMat"}, "ground_state": {"method": "r²SCAN+rVV10", "program": "dft", "energy_above_hull_meV_per_atom": 0, "magnetic_order": "none"}, "notes_on_the_results": {"notes": ["Every transition is moved up by 0.17 eV, which makes the least direct gap 0.76 eV, as in HSE06. That is also its band gap, to within 0.02 eV.", "The transition across r²SCAN+rVV10's least direct gap, at Γ, is weak: its Kane energy 2|p|²/m is 0.57 eV, as a mean over polarisations (0.00 across c and 1.7 along c). The first transition at that point whose mean Kane energy is 1 eV or more lies 0.43 eV higher.", "Some polarisation reaches 1 per μm at 0.86 eV, and at 0.95 eV all of them do, a spread of 0.10 eV. By axis, it is first reached at 0.95 eV across c and 0.86 eV along c.", "Up to 8 eV, the mean ε₂, smoothed by 0.1 eV, has peaks of 38 at 2.5 eV and 5.1 at 7.2 eV.", "Light of 589 nm lies above the direct gap, so the index there is the real part of a complex one, which we haven't tested and which can change fast with the wavelength. The mean index doesn't rise from 656 nm to 486, where it is 6.26 and 4.45, so it has no Abbe number.", "Sunlight (AM1.5G) offers 58.0 mA/cm² above the band gap of 0.75 eV, of which a film 500 nm thick on a mirror, with no reflection at its front, absorbs 51.9. With only the radiative loss of a perfect absorber with that gap, a film's efficiency would be 22.2%.", "Spin–orbit coupling, which is left out, narrows the least direct gap by 0.27 eV, and may move the onsets by as much. A solar cell's efficiency could be far from this one.", "The onsets share the error of HSE06's gap. In our tests on 27 semiconductors to which it gave under 1 eV, HSE06 missed the measured gap by 0.2 eV on average."]}, "run_times": {"this_property": ["HSE06 single point with band energies (6 atoms, 72 k-points, bands at 4 k-points): 34 s on 16 vCPUs (AMD EPYC).", "r²SCAN+rVV10 single point with independent-particle optics (6 atoms, 243 k-points, 77 bands, k·p interpolation between the k-points): 32 s on 4 vCPUs (AMD EPYC).", "r²SCAN+rVV10 single point with independent-particle optics (6 atoms, 243 k-points, 1 k-point for the optics, 11 empty bands): 36 s on 4 vCPUs (Intel Xeon).", "Together these used 14 vCPU-minutes."]}}